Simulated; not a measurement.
{"formula": "K4HfO4", "space_group": "P-1", "property": "refractive index and optical absorption", "method": {"name": "r²SCAN by independent particles, moved to HSE06's gap, without excitons, local fields, phonons or spin–orbit coupling", "program": "dft", "known_error": "In our tests on 54 crystals with direct gaps over 1.2 eV, it missed the refractive index measured below the gap by 3% on average, while Abbe numbers were about a quarter too high, and absorption near the edge was often only half the measured."}, "notes": ["The remaining notes are on the crystal's structure and ground state.", "The gap in r²SCAN is typically 20 to 30% too narrow, by our tests."], "structure": {"cell": {"a": 6.534, "b": 6.528, "c": 9.774, "alpha": 71.92, "beta": 80.25, "gamma": 67.09}, "sites": [["K", "2i", 0.2245, 0.4582, 0.114], ["K", "2i", 0.2391, 0.2603, 0.523], ["K", "2i", 0.2656, 0.9059, 0.329], ["K", "2i", 0.2724, 0.0145, 0.941], ["Hf", "2i", 0.2791, 0.6548, 0.7449], ["O", "2i", 0.0371, 0.7924, 0.8746], ["O", "2i", 0.145, 0.6565, 0.5799], ["O", "2i", 0.4584, 0.3443, 0.8557], ["O", "2i", 0.466, 0.8439, 0.6933]], "relaxed_in": "r²SCAN", "starting_structure": "a calculated one from the Materials Project"}, "values": {"refractive_index_at_long_wavelengths": 1.64, "electronic_permittivity": 2.7, "refractive_index_at_589_nm": 1.67, "refractive_index_at_589_nm_by_polarisation": {"at 16° from b": 1.66, "at 27° from c": 1.66, "at 23° from a": 1.67}, "birefringence_at_long_wavelengths": 0.011, "birefringence_at_589_nm": 0.011, "abbe_number": 40, "onset_of_direct_absorption_at_1_per_μm_eV": 4.95, "onset_above_band_gap_eV": 0.59, "onset_of_direct_absorption_at_10_per_μm_eV": 5.91, "direct_absorption_at_589_nm_per_μm": 0, "efficiency_of_an_ideal_solar_cell_0.5_μm_thick_by_direct_absorption_percent": 0.0}, "ground_state": {"method": "r²SCAN", "program": "dft", "energy_above_hull_meV_per_atom": 0, "magnetic_order": "none"}, "notes_on_the_results": {"notes": ["Every transition is moved up by 0.93 eV, which makes the least direct gap 4.42 eV, as in HSE06. The band gap in HSE06 is 4.36 eV, and without phonons nothing is absorbed between the two.", "The transition across r²SCAN's least direct gap, at Γ, is weak: its Kane energy 2|p|²/m is 0.02 eV, as a mean over polarisations. The first transition at that point whose mean Kane energy is 1 eV or more lies 1.31 eV higher.", "Direct absorption that is under 1 per μm, but can still matter in a thick piece, begins at the least direct gap of 4.42 eV.", "Some polarisation reaches 1 per μm at 4.89 eV, and at 5.21 eV all of them do, a spread of 0.31 eV. The first polarisation lies at 35° from b and the last at 34° from c, 87° apart.", "Up to 11 eV, the mean ε₂, smoothed by 0.1 eV, has a peak of 4.1 at 8.7 eV.", "The onsets share the error of HSE06's gap. In our tests on crystals other than halides to which it gave 4 to 6 eV, HSE06 missed 14 measured band gaps by 0.4 eV on average, nearly always too narrow, and 28 edges of absorption by as much, either way."]}, "run_times": {"this_property": ["HSE06 single point with band energies (18 atoms, 18 k-points, bands at 6 k-points): 30 s on 16 vCPUs (AMD EPYC).", "r²SCAN single point with independent-particle optics (18 atoms, 60 k-points, 166 bands, k·p interpolation between the k-points): 33 s on 16 vCPUs (Intel Xeon).", "r²SCAN single point with independent-particle optics (18 atoms, 60 k-points, 1 k-point for the optics, 43 empty bands): 22 s on 16 vCPUs (Intel Xeon).", "Together these used 23 vCPU-minutes."]}}